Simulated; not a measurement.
{"formula": "Ba4Bi2P", "space_group": "C2/m", "property": "electric field gradients and quadrupole couplings", "method": {"name": "r²SCAN+rVV10", "program": "dft", "known_error": "In our tests on 74 crystals, none a known magnet or with a U, 83 quadrupole couplings lay typically 10% from the measured ones, but small ones can be far off, and in four salts with nearly degenerate d orbitals Fe's Mössbauer splittings were mostly 1.6 to 3 times too large."}, "notes": ["The gradients are for atoms at rest. Vzz is the tensor's principal value of largest size. A coupling is the size of eQVzz/h, for the isotope's tabulated quadrupole moment Q (Stone, IAEA, INDC(NDS)-0833, 2021, and for Bi arXiv:2503.19488). A site's number counts its element's sites in the structure's order. The gradients are calculated with harder PAW data than usual, which can change the gradients at elements other than Bi by about a tenth.", "Spin–orbit coupling is left out, which can move the gradients at and beside Bi. In our tests it moved some heavy elements' by next to nothing, and Bi's in Bi₂Se₃ by over half.", "The gradients are those of the magnetic state, whose order, uneven filling of the orbitals or slight distortion can give a site a gradient or an asymmetry that the structure's symmetry forbids. Where it makes a site's atoms differ, the largest is given. An NQR line leaves out the hyperfine field of that order, which would split it.", "The remaining notes are on the crystal's structure and ground state.", "The ground state leaves out spin–orbit coupling, which may narrow or close its gap.", "Without spin–orbit coupling, the gap in r²SCAN+rVV10 of a compound of Pb, Bi or Po can be far wider than the real one, as it is in PbTe and Bi₂Te₃.", "r²SCAN+rVV10 can choose the wrong magnetic order, or give one to a crystal that really has none."], "values": {"sites": {"Ba1": {"Vzz_1e21_V_per_m2": -9.51, "asymmetry": 0.21, "isotope": "137Ba", "quadrupole_coupling_size_MHz": 54.3, "highest_NQR_line_MHz": 27.3}, "Ba2": {"Vzz_1e21_V_per_m2": 15.0, "asymmetry": 0.2, "isotope": "137Ba", "quadrupole_coupling_size_MHz": 85.7, "highest_NQR_line_MHz": 43.1}, "Bi": {"Vzz_1e21_V_per_m2": 55.9, "asymmetry": 0.28, "Vzz_axis": "towards a neighbouring Bi", "isotope": "209Bi", "quadrupole_coupling_size_MHz": 571, "highest_NQR_line_MHz": 94.5}, "P": {"Vzz_1e21_V_per_m2": 2.41, "asymmetry": 0.17}}}, "structure": {"cell": {"a": 12.986, "b": 5.041, "c": 9.611, "beta": 116.98}, "sites": [["Ba", "4i", 0.0763, 0, 0.3646], ["Ba", "4i", 0.3288, 0, 0.9338], ["Bi", "4i", 0.3544, 0, 0.3337], ["P", "2a", 0, 0, 0]], "relaxed_in": "r²SCAN+rVV10", "starting_structure": "a calculated one from the Alexandria database"}, "ground_state": {"method": "r²SCAN+rVV10", "program": "dft", "energy_above_hull_meV_per_atom": 77, "magnetic_order": "antiferromagnetic"}, "notes_on_the_results": {"notes": ["By Löwdin's projections, Bi's p orbital along the axis of Vzz holds 1.08 electrons, and the two across it 1.36 each on average. These counts move charge from anions to cations, so they compare only between sites with like neighbours, and to about 0.03 electron. In our tests such counts followed large changes of a gradient, but not always those of about 10%."]}, "run_times": {"this_property": ["r²SCAN+rVV10 single point with electric field gradients (14 atoms, 192 k-points, spin-polarised, 800 eV cutoff): 2.8 min on 16 vCPUs (AMD EPYC).", "r²SCAN+rVV10 single point (14 atoms, 192 k-points, spin-polarised): 2.9 min on 16 vCPUs (Intel Xeon).", "Together these used 91 vCPU-minutes."]}}